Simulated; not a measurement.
{"formula": "Sc4PdAu2Zn", "space_group": "R-3m", "property": "orbital make-up of the electronic states", "method": {"name": "r²SCAN, with Löwdin's projections of the states", "program": "our DFT code", "known_error": "In our tests on 61 crystals, our DFT code and VASP agreed within 0.05 eV on a centre and 1 point on a share nine times in ten, but another choice of orbitals often changes a share by 10 to 60% of itself, and typically moves a centre by 0.1 eV, or by 0.3 for an early metal's d and 0.7 for a metal's p."}, "notes": ["Our DFT code projects the states on free atoms' orbitals, made orthogonal by Löwdin's method, and our own script averages over energy, so counts and shares are approximate.", "A shell's centre is the mean energy of the middle 80% of its filled states, over all its element's atoms, and its marks are the means around their 10% and 90% points. Its count includes its share of the bonds, so a formally empty shell has one too.", "In our tests against measurement (in arXiv:1505.05245 and arXiv:2007.11150), r²SCAN put the d states of Zn and Cd 1.6 to 3.2 eV too high.", "Energies are from the Fermi level, and states are counted down to −12 eV, or −17 for Sc 3d and Zn 3d. A shell may have gaps between its marks, so its centre is a mean and needn't be a level. Weight in a distant band can pull a mark far out, and the centre too.", "Densities of states are of both spins, and are converged to about 5%, except beside narrow peaks and in dips. Those at the Fermi level are averaged over about 0.1 eV, so beside a steep edge they take in its tail.", "The rest of the states lies in shells that aren't named, such as most elements' outer s, or in no orbital, as between the atoms. Most metals' empty p shells aren't projected on, so their neighbours' counts and shares take in part of that weight.", "The d shell of Sc is wide enough to take in part of the neighbours' states, so its weight in the filled states and at the Fermi level can be too high.", "These states are calculated without spin–orbit coupling, which would split Au 5d."], "structure": {"cell": {"a": 4.736, "c": 23.226}, "sites": [["Sc", "6c", 0, 0, 0.1223], ["Sc", "6c", 0, 0, 0.3731], ["Pd", "3a", 0, 0, 0], ["Au", "6c", 0, 0, 0.2443], ["Zn", "3b", 0, 0, 0.5]], "relaxed_in": "r²SCAN", "starting_structure": "a calculated one from the Alexandria database"}, "values": {"filled_shells": {"Sc 3d": {"electrons_per_atom": 1.9, "centre_eV": -2.21, "lower_mark_eV": -5.5, "upper_mark_eV": -0.3}, "Pd 4d": {"electrons_per_atom": 9.3, "centre_eV": -3.5, "lower_mark_eV": -4.5, "upper_mark_eV": -2.7}, "Au 5d": {"electrons_per_atom": 9.6, "centre_eV": -5.35, "lower_mark_eV": -5.7, "upper_mark_eV": -4.5}, "Zn 3d": {"electrons_per_atom": 9.9, "centre_eV": -7.37, "lower_mark_eV": -7.4, "upper_mark_eV": -7.3}}, "states_at_the_fermi_level_per_eV_per_atom": 0.59, "mean_states_per_eV_per_atom_in_ranges_from_the_fermi_level": {"−1.5 to 0 eV": 0.57, "−0.3 to 0 eV": 0.55, "0 to 0.3 eV": 0.69, "0 to 1.5 eV": 1.07}, "shares_at_the_fermi_level_percent": {"Sc 3d": 65, "Au 5d": 4, "Pd 4d": 3, "the rest": 27}, "states_at_the_fermi_level_per_eV_per_atom_of_its_element": {"Sc 3d": 0.77, "Pd 4d": 0.15, "Au 5d": 0.087, "Zn 3d": 0.013}}, "ground_state": {"method": "r²SCAN", "program": "our DFT code", "energy_above_hull_meV_per_atom": 6, "magnetic_order": "none"}, "notes_on_the_results": {"notes": ["Within 1.5 eV of the Fermi level the density of states, per eV and atom and averaged over about 0.1 eV, is highest (1.61) at +1.35 eV. Within 1.5 eV of the Fermi level it is lowest (0.32) at the lower end of that range."]}, "run_times": {"this_property": ["Our DFT code, r²SCAN single point with density of states (8 atoms, 9×9×9 k-mesh, 16×16×16 k-mesh for the density of states): 23 s on 16 vCPUs (AMD EPYC)."]}}